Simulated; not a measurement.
{"formula": "Fe3Sn2", "space_group": "R-3m", "property": "dilute substitutional solute", "of": {"solute": "Mg"}, "method": {"name": "r²SCAN supercell, relaxed in a fixed cell and corrected for its strain", "program": "dft", "known_error": "In pure non-magnetic metals, plain r²SCAN missed 22 measured heats of solution by 0.13 eV on average and up to 0.5, 32 changes of volume by 0.6 Å³ and up to 3.8, with transition metals' the worst, and 18 bindings with a vacancy by 0.07 eV and up to 0.2, and all three heats at saturation were 0.3 to 0.7 eV too high; no compound was checked; no magnet was checked in this functional."}, "notes": ["One atom of Mg took the place of one of Sn or Fe in a ferromagnetic supercell of 60 atoms that repeats every 10.5 Å, and the atoms were relaxed in the fixed cell. Each of three unlike sites was calculated.", "An element's sites are numbered in the order in which the structure lists them.", "The values leave out spin–orbit coupling.", "The remaining notes are on the crystal's structure and ground state.", "r²SCAN puts the magnetic metals Cr, Fe and Co too low in energy beside many of their compounds, so one that has been made can seem unstable, most of all where that element is among its competing phases. r²SCAN puts grey tin, the reference for Sn, about 0.1 eV per atom too far below white tin, the metal (against the real difference in Mehl et al., arXiv:2010.07168). So a metal's formation energy can be about 0.1 eV too high for each Sn atom, as our fit to measured intermetallics also finds, with a wide scatter. That changes its energy above the hull only where elemental Sn is a competing phase.", "r²SCAN can give a metal moments that are too large, or that the real one lacks, and can choose the wrong order."], "caution": "The crystal's structure or ground state is in some doubt; see the notes after the results.", "values": {"replaces": "Sn", "site": ["Sn", "6c", 0, 0, 0.3303], "heat_of_solution_from_its_element_eV": 0.14, "chemical_potential_of_the_replaced_atom_for_that_heat_from_its_element_eV": 0.0, "heat_of_solution_at_saturation_eV": 0.53, "change_of_volume_Å3_per_solute_atom": -3.2, "solute_moment_μB": -0.1}, "structure": {"cell": {"a": 5.333, "c": 20.008}, "sites": [["Fe", "18h", 0.1596, 0.8404, 0.4468], ["Sn", "6c", 0, 0, 0.1047], ["Sn", "6c", 0, 0, 0.3303]], "relaxed_in": "r²SCAN", "starting_structure": "a calculated one from the Materials Project"}, "ground_state": {"method": "r²SCAN", "program": "dft", "energy_above_hull_meV_per_atom": 70, "magnetic_order": "ferromagnetic"}, "notes_on_the_results": {"notes": ["Its heat of solution on Sn2 is 0.14 eV, counted from hcp Mg (space group P6_3/mmc). By these energies the host lies above a mixture of other phases, and so can't grow in equilibrium. The conditions that those would set stand in for its growth, with a chemical potential, counted from the element at 0 K, of 0.00 eV for Sn. The heat would be 0.33 eV on Sn1 and 0.51 eV on Fe. At saturation the heat on Sn2 is 0.53 eV, with chemical potentials, counted from the elements at 0 K, of −0.39 eV for Mg and 0.00 eV for Sn, in equilibrium with elemental Sn and solid Mg₂Sn from the Materials Project. The higher the heat at saturation, the less dissolves. The host lies 70 meV per atom above its competing phases of other formulas, and is taken as level with them for the chemical potentials, which is a convention: setting them by the host and some of those phases could move a heat by many times that much.", "With the Mg on Sn2, relaxing moves the nearest atoms: 6 Fe by 0.03 Å outwards; 3 Sn by 0.09 Å inwards. The Mg stays on the site, and as nearest neighbours has 6 Fe at 2.76 to 2.79 Å and 3 Sn at 2.99 Å. By the cell's stress and the host's bulk modulus, each atom of Mg would shrink the crystal by 3.2 Å³, or 20% of a mean atom's volume. The Mg has a moment of 0.11 μB, against the host's. It changes the crystal's net moment by +0.34 μB.", "On Sn1 the Mg would change the volume by −3.7 Å³, has a moment of 0.12 μB against the host's, and has 9 Fe at 2.70 to 2.96 Å. On Fe it would change the volume by +8.7 Å³, has next to no moment, and has 6 Fe at 2.68 to 2.78 Å and 5 Sn at 2.76 to 2.89 Å.", "No site between the atoms was calculated. Each cell was relaxed again after the Mg had been pushed 0.3 Å off its place, so that no symmetry could hold it. That gained no more than 0.02 eV. A lower form may still have been missed. Zero-point motion and the entropy of vibrations are left out.", "The remaining notes are on the crystal's structure and ground state.", "Learned potentials relaxed some other structures of this formula and put them higher, and DFT didn't calculate them, so one may still be lower."]}, "run_times": {"this_property": ["Choice of a supercell: 2 s on 16 vCPUs (AMD EPYC).", "r²SCAN single point (10 atoms, 1,080 k-points, spin-polarised): 2.3 min on 16 vCPUs (AMD EPYC).", "r²SCAN single point, 5 runs (spin-polarised): from 97 s (10 atoms, 1,080 k-points) to 16 min (60 atoms, 180 k-points) on 16 vCPUs (AMD EPYC), summing to 48 min.", "r²SCAN relaxation in a fixed cell, 9 runs (60 atoms, 3×3×3 k-mesh, spin-polarised): from 3.8 min (4 steps) to 5.6 min (5 steps) on 16 vCPUs (AMD EPYC), summing to 41 min.", "Together these used 24 vCPU-hours.", "Its runs, timed or not, include those on the perfect crystal, but not any shared ones behind its elements' energies and its competing phases."]}}